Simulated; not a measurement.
{"formula": "ZrO2", "space_group": "Pca2_1", "property": "point defect", "of": {"defect": "K on Zr's site"}, "method": {"name": "r²SCAN supercell at one k-point, searched from several starting structures in PBEsol, relaxed in VASP, given its energies by single points in our DFT code, corrected for its size, and set against HSE06's band edges, with VASP's changes of energy in a larger supercell of 192 atoms", "program": "VASP 6.6.1 for the supercells' structures, with our DFT code for their energies, our DFT code for the band edges and the permittivity, and pydefect 0.10.1 for the correction", "known_error": "This sort of defect wasn't checked systematically, but donors' levels deeper than 0.1 eV were 0.4 eV from measured ones on average, and anion vacancies' 0.6 eV, and localised holes were up to 0.8 eV too deep; formation energies were 0.5 eV off for Schottky and Frenkel pairs, nearly all in halides, and a like calculation of neutral oxygen vacancies was 0.8 eV off; those tests had no larger supercell. All those tests but the oxygen vacancies' had VASP's energies for the supercells, and not our DFT code's. The cells weren't relaxed again in our DFT code, which would usually change the energies only slightly. A capture's relaxation and emission peak are more sensitive to that."}, "notes": ["Charges from +3 to −3 were calculated, in a supercell of 96 atoms whose images lie 10.6 Å apart. There, at one mean-value k-point, away from Γ, VASP relaxed 81 defect structures with PBEsol, and then, with r²SCAN, the best at each charge that the defect held. A relaxation stops, often at its first step in the second functional, once it is predicted to gain under 4 meV more in the first or 8 meV in the second, and that gain is counted. One that runs out of steps may have up to 50 meV left. The size correction (after Kumagai and Oba) uses a static permittivity of 22 to 28 by axis.", "The remaining notes are on the crystal's structure and ground state.", "The gap in r²SCAN is typically 20 to 30% too narrow, by our tests."], "caution": "Some of these results are doubtful; see the notes after them.", "values": {"host_band_gap_eV": 5.5, "stable_charges": null, "transition_levels": [{"charges": "+3/+1", "above_valence_band_eV": null, "below_conduction_band_eV": null}, {"charges": "+1/0", "above_valence_band_eV": null, "below_conduction_band_eV": null}, {"charges": "0/-1", "above_valence_band_eV": null, "below_conduction_band_eV": null}, {"charges": "-1/-2", "above_valence_band_eV": 1.49, "below_conduction_band_eV": 4.0}, {"charges": "-2/-3", "above_valence_band_eV": 1.57, "below_conduction_band_eV": 3.92, "kind": "hole localised at the defect"}], "formation_energy_with_fermi_level_at_valence_band_top_eV": {"+3": 3.19, "+2": 4.18, "+1": null, "0": null, "-1": 6.78, "-2": 8.27, "-3": 9.85}, "formation_energy_with_fermi_level_in_mid_gap_eV": 1.6, "growth_for_these_energies": {"favours_the_defect": "most", "chemical_potentials_from_elements_at_0_K_eV": {"K": -2.23, "Zr": -8.98}, "in_equilibrium_with": ["O₂ gas at 1000 K and 1 bar", "solid K₄Zr₅O₁₂ from the Materials Project"]}, "unpaired_electrons": {"+3": 0, "+1": 0, "0": null, "-1": 0, "-2": 1, "-3": 0}, "capture_of_a_carrier": {"charge_before": -2, "captures": "electron", "zero_phonon_line_eV": 3.92, "relaxation_energy_eV": 1.39, "mean_phonon_energy_meV": 64, "huang_rhys_factor": 21.8, "classical_barrier_to_nonradiative_capture_eV": 1.15, "emission_peak_if_radiative_eV": 2.53, "emission_width_at_300_K_eV": 0.76}}, "structure": {"cell": {"a": 5.287, "b": 5.073, "c": 5.098}, "sites": [["Zr", "4a", 0.0306, 0.2336, 0], ["O", "4a", 0.1342, 0.4323, 0.3582], ["O", "4a", 0.2294, 0.9637, 0.7512]], "relaxed_in": "r²SCAN", "starting_structure": "a calculated one from the Materials Project"}, "ground_state": {"method": "r²SCAN", "program": "our DFT code", "energy_above_hull_meV_per_atom": 17, "magnetic_order": "none"}, "notes_on_the_results": {"notes": ["Aligned by the mean electrostatic potential, HSE06's valence-band top lies 0.73 eV below r²SCAN's, and its conduction-band bottom 0.38 eV above r²SCAN's, whose gap is 4.39 eV with the supercell's settings. Unless it is said below, a deep level stays put while those edges move, so its depth changes by that edge's shift.", "The formation energies and levels are from single points in our DFT code with r²SCAN, at the same k-point, on the structures that VASP relaxed: the perfect cell's and the defect's at charges of +3, +2, +1, 0, −1, −2 and −3, and also as the trapped hole distorts it. The elements' energies are our DFT code's too, as the chemical potentials are. The structures, the spins, the orbitals that decide which states count, the changes in the larger supercell and the relaxation that follows a capture are VASP's. So are r²SCAN's own gap and band edges above, and the energy by which the perfect crystal traps a carrier, which therefore compares only roughly with the energies here.", "With r²SCAN, VASP also relaxed the states that are stable or nearly so in a larger supercell, of 192 atoms whose images lie 14.4 Å apart, and corrected them likewise. That changed their energies by +0.08 eV at +3, +0.04 eV at +2, +0.04 eV at +1, −0.07 eV at 0, −0.04 eV at −1, −0.06 eV at −2, −0.04 eV at −2 with the hole trapped and −0.07 eV at −3. The results include those changes, while the structures, the relaxation that follows a capture and any other state's energy are the first cell's.", "At the level (−2/−3) the hole is localised on a pair of O that were 2.40 Å apart. Its energy is taken from the orbital that it empties, in the distorted cell with that orbital filled, since r²SCAN would spread it out, and moves with the valence-band top from r²SCAN to HSE06.", "At a charge of −3, it has 7 O at 2.32 to 2.53 Å, where Zr had 7 O at 2.04 to 2.27 Å. At a charge of −1, it has 8 O at 2.44 to 2.90 Å, where Zr had 7 O at 2.04 to 2.27 Å, and lies 0.5 Å off the site, and one O atom has moved 1.0 Å away from the defect's site, and two O have formed a bond of 1.49 Å. At a charge of 0, with one unpaired electron and 84% of the atoms' spin on two O, it has 8 O at 2.43 to 2.79 Å, where Zr had 7 O at 2.04 to 2.27 Å, and lies 0.5 Å off the site, and one O atom has moved 1.0 Å away from the defect's site, and two O have formed a bond of 1.49 Å. At a charge of +3, it has 9 O at 2.46 to 2.90 Å, where Zr had 7 O at 2.04 to 2.27 Å, and lies 0.7 Å off the site, and 2 O atoms have moved 1.2 to 1.3 Å off their sites, and two O have formed a bond of 1.48 Å. At a charge of −2 the defect has the localised hole. It is shared by two O, which close from 2.40 to 2.11 Å and hold 54% and 23% of its orbital.", "At a charge of +1 it or the atoms near it can rearrange, but the best such structure that was found misses being stable by 0.21 eV where it comes nearest: it has 6 O at 2.37 to 2.65 Å, where Zr had 7 O at 2.04 to 2.27 Å (of which 1 O is now 3.01 Å away), and lies 0.7 Å off the site, and 2 O atoms have moved 1.1 to 1.3 Å off their sites, and two O have formed a bond of 1.48 Å.", "At a charge of −2 the defect can capture an electron from the conduction-band bottom, which frees 3.92 eV. The atoms then move, by 2.6 amu^½ Å in mass-weighted distance, and give 1.39 eV to phonons, so the emission peaks at 2.53 eV. Of that relaxation, 0.30 eV is the correction for the cell's size, mostly for the ions' polarisation beyond it. The motion and its forces are only those within the cell. By the forces that set off that motion, the phonons' mean energy is 64 meV, and so the Huang–Rhys factor is 22. That makes the band 0.70 eV wide at half its height in the cold, and 0.76 eV at 300 K. The two states' parabolas cross 1.1 eV up, which is the classical barrier to capture without light. Any error in HSE06's gap passes into these energies. Stiff modes rule the phonons' mean energy, so the Huang–Rhys factor is a lower bound. The electron is taken from its band's edge, though by this method it first traps itself in this crystal, by perhaps 0.28 eV, which would lower the zero-phonon line by as much. In our tests in GaN, this method's emission peaks were 0.15 to 0.9 eV too low.", "At a charge of −1 at least one starting structure didn't settle, or rearranged the whole cell, and is left out.", "The closed shell at a charge of +1 came out unstable beside a stable open one, from whose structure it wasn't started. So a lower form or spin of it may have been missed, and its energy and levels aren't settled. By this method a hole also traps itself in the perfect crystal, by 0.52 eV, so no more than the rest of its depth binds it to the defect.", "These numbers aren't settled, and are only for information. With the Fermi level at the valence-band top, the formation energy came out at 5.05 eV at a charge of +1.", "O₂ is taken as no richer than at 1000 K and 1 bar, and all else is at 0 K. With the Fermi level near enough to the conduction-band bottom its energy is below zero, so it would form until it had pushed the Fermi level back.", "The charge −2 is stable by only 0.04 eV, which is within this method's error, so it may not be stable at all. This K has no valence electron left to give once the defect's charge is −3, so at −1 and +3 the further holes are on the host's atoms. Only the nearest neighbours are listed, so longer bonds may be left out. HSE06 often makes so wide a gap too narrow, by a few tenths of an eV or, in the widest, by over 2 eV, so levels may lie further from one edge or both than is given, and one just inside the true gap may be missed. The edges' error also passes into the formation energies of charged states, and of those with a shallow or localised carrier.", "This defect has no settled list of stable charges in r²SCAN, HSE06 or DD-RSH-CAM, so the functionals aren't compared on those, or on whether it has donor or acceptor levels. Of the levels that can be compared, (0/−1) differs most: r²SCAN, HSE06 and DD-RSH-CAM put it 20%, 20% and 29% of the way up their gaps, and differ by 9% of the gap. Levels that aren't settled in r²SCAN, HSE06 or DD-RSH-CAM are left out of this comparison, and the functionals may differ more on those. These results aren't independent: each hybrid starts from r²SCAN's structures and spins and tries no other charge, and r²SCAN takes HSE06's band edges. The programs differ too, since r²SCAN's energies are our DFT code's and a hybrid's are VASP's, which can account for part of any disagreement. In r²SCAN, the two programs put this defect's levels up to 0.05 eV apart, or 0.8% of the gap.", "At some charges this defect may be lower with a carrier that traps itself beside it, since such a trap wasn't sought at every charge. So the values that this is likeliest to change aren't given, and the others are for the structures that were found.", "The remaining notes are on the crystal's structure and ground state.", "The crystal lies 17 meV per atom above another structure of this formula, a measured one (COD 2300296) in space group P2_1/c."]}, "run_times": {"this_property": ["Our DFT code, r²SCAN single point, 10 runs: from 4 s (12 atoms, 72 k-points) to 2.9 min (96 atoms, 1 k-point, spin-polarised, charged cell) on 4 vCPUs, summing to 13 min.", "Our DFT code, HSE06 single point with band energies (12 atoms, 36 k-points, bands at 8 k-points): 55 s on 16 vCPUs (Intel Xeon).", "Our DFT code, r²SCAN single point with band energies, 2 runs (12 atoms, 128 k-points): 6 s (bands at 4 k-points) and 25 s (bands at 18 k-points) on 4 vCPUs.", "Our DFT code, r²SCAN DFPT Γ-point phonons, permittivity and Born charges with their ground state (12 atoms, 72 k-points, further k-points of its own for the field's response): 13 s on 16 vCPUs (AMD EPYC).", "pydefect, finite-size charge corrections, 97 runs: 2 to 6 s each on 4 vCPUs, summing to 4.0 min.", "Its runs, timed or not, include those on the perfect crystal, and any on an element, but not those behind its hull of competing phases."]}}